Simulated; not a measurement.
{"material": "HfRhSi", "space_group": "Pnma (62)", "method": "Plane-wave PAW DFT in our DFT code, on a perfect, fully ordered crystal, which may really be disordered, or stable only at another pressure or temperature. The main method, r²SCAN, relaxed it at 0 K within its space group, and searched its primitive cell for a lower electronic or magnetic state. Its Fermi surface is in r²SCAN, PBEsol, LAK (the meta-GGA of Lebeda, Aschebrock and Kümmel), HSE06 and r²SCAN with spin–orbit coupling, all from that structure and any moments, with no further search. Spin–orbit coupling is left out unless it's named. The interpolated bands were cut into sheets at a row of energies, for a thermal mean at 295 K, and Chambers's formula was summed over the electrons' semiclassical orbits on them, without magnetic breakdown. Except in any section on phonons, the scattering isn't calculated. Every state is assumed to have either the same mean free path λ or the same relaxation time, whose size then cancels from the weak-field Hall coefficient.", "definitions": "The Hall tensor R is that of E = (R B) × J, and is negative for electrons. Its mean is a third of its trace. The Hall density is 1/|eR|, from that mean, and counts the carriers only for a single round pocket. ρλ is the resistivity times an equal path, and its mean is that of the mean conductivity. The Hall mobility is the size of the mean R over the mean resistivity, so in an anisotropic metal it mixes directions. It's left out where the anisotropy is extreme, or puts it above the mobility for every choice of axes. The ballistic conductance is per area of the named plane. x lies along a, y in the plane of a and b, and z at right angles to both.", "tests": "Our tests, as shares of a Hall tensor's largest component (or of 0.5e-10 m³/C, if that is more), for assumed scattering: in the main method, finer meshes and sheets moved about 4,000 metals' tensors at 0 K by a median 0.3%, about one in 100 by over 10%, and the worst by 56%. Our own sum over the triangles stands in for the orbits where the usual sheets failed, where ρλ differs over tenfold between directions, or where the tensors at 0 and 295 K lie very far apart. In PBEsol, VASP with BoltzTraP2 repeated 131 cells of up to 8 atoms within a median 2.5% for equal paths and 5% for equal times, though a tenth were over about 20% off, and the worst 73%. The finer settings moved the mean transverse magnetoresistance at 100 T nm by a median 0.3% of itself and up to 20%, where it's over 0.001%. HSE06's k-mesh is twice as coarse as the others', and neither it nor the phonons' meshes were tested.", "lab_check": "Our Hall coefficients missed their lab check, which was fixed beforehand for equal paths. In 15 nonmagnetic compounds at room temperature, two of them silicides and none an aluminide, the main method's differed from the measured ones by a median 59%, with one sign wrong, and 5 of 14 elements' signs were wrong too. For equal times the compounds' differed by 57%, with no sign wrong. With the phonons' own scattering they differed by 39%, with no sign wrong, in the 14 that gave a value. Most of the measurements are of films or were read off figures, and three doubtful ones were left out. Other studies of three of our worst misses, which we looked for only afterwards, differ from those used by up to tenfold and lie nearer to ours, so these figures may overstate our errors up to twofold.", "series": ["Crystals in Pnma with 4 Rh, 4 Si and 4 X in the primitive cell: Hall coefficients", "Crystals in Pnma with 4 Hf, 4 Si and 4 X in the primitive cell: Hall coefficients"], "doubts": ["Some of these results are doubtful; see the notes after them."], "with_the_phonons'_scattering": "Its phonons weren't calculated, so its stability is unchecked too.", "Hall_coefficient_at_295_K_for_assumed_scattering_1e-10_m3_C": {"r²SCAN": {"equal_mean_free_paths": {"field along a": -0.924, "field along b": 2.12, "field along c": 0.979, "mean": 0.724}, "equal_relaxation_times": {"field along a": 0.151, "field along b": 2.93, "field along c": 1.14, "mean": 1.41}}, "PBEsol": {"equal_mean_free_paths": {"field along a": -0.705, "field along b": 2.28, "field along c": 0.866, "mean": 0.814}, "equal_relaxation_times": {"field along a": 0.432, "field along b": 3.2, "field along c": 1.01, "mean": 1.55}}, "LAK": {"equal_mean_free_paths": {"field along a": -0.929, "field along b": 1.98, "field along c": 1.02, "mean": 0.69}, "equal_relaxation_times": {"field along a": -0.046, "field along b": 2.55, "field along c": 1.28, "mean": 1.26}}, "HSE06": {"equal_mean_free_paths": {"field along a": -1.32, "field along b": 2.38, "field along c": 1.02, "mean": 0.692}, "equal_relaxation_times": {"field along a": -0.355, "field along b": 2.68, "field along c": 0.491, "mean": 0.94}}, "r²SCAN with spin–orbit coupling": {"equal_mean_free_paths": {"field along a": -0.632, "field along b": 2.36, "field along c": 0.512, "mean": 0.746}, "equal_relaxation_times": {"field along a": -0.091, "field along b": 2.09, "field along c": 0.9, "mean": 0.965}}}, "its_mean_for_equal_paths": {"sign": "All 5 methods with a value have it positive, though they share that assumption.", "range_across_methods_1e-10_m3_C": 0.124, "as_percent_of_their_mean_size": 17.0}, "from_that_mean": {"r²SCAN": {"sign": "as of holes", "Hall_density_1e22_per_cm3": 8.62, "Hall_density_per_atom": 1.35, "Hall_mobility_for_each_nm_of_path_cm2_V_s": 0.439}, "PBEsol": {"sign": "as of holes", "Hall_density_1e22_per_cm3": 7.67, "Hall_density_per_atom": 1.2, "Hall_mobility_for_each_nm_of_path_cm2_V_s": 0.497}, "LAK": {"sign": "as of holes", "Hall_density_1e22_per_cm3": 9.05, "Hall_density_per_atom": 1.41, "Hall_mobility_for_each_nm_of_path_cm2_V_s": 0.414}, "HSE06": {"sign": "as of holes", "Hall_density_1e22_per_cm3": 9.02, "Hall_density_per_atom": 1.41, "Hall_mobility_for_each_nm_of_path_cm2_V_s": 0.41}, "r²SCAN with spin–orbit coupling": {"sign": "as of holes", "Hall_density_1e22_per_cm3": 8.37, "Hall_density_per_atom": 1.31, "Hall_mobility_for_each_nm_of_path_cm2_V_s": 0.431}}, "by_band_in_r²SCAN_for_equal_paths": {"about": "The bands near the Fermi level, upwards in energy, but for those with next to no part. Two that a screw axis sticks together on a face of the zone count as one.", "bands": [{"percent_of_the_conductivity": 55.4, "part_of_the_mean_Hall_coefficient_1e-10_m3_C": 2.32}, {"percent_of_the_conductivity": 44.6, "part_of_the_mean_Hall_coefficient_1e-10_m3_C": -1.59}]}, "magnetoresistance": {"about": "The rise of the resistivity in a field, in % and to no finer than 0.001, for equal paths. It depends only on the field times the path. A mean is over fields and currents along x, y and z. These values have no lab check. In LAK the program warned that the magnetoresistance hadn't converged for some directions of the field.", "transverse_mean": {"r²SCAN": {"100 T nm": 1.1, "1000 T nm": 32.0}, "PBEsol": {"100 T nm": 1.2, "1000 T nm": 33.0}, "LAK": {"100 T nm": 1.1, "1000 T nm": 32.0}, "HSE06": {"100 T nm": 1.1, "1000 T nm": 30.0}, "r²SCAN with spin–orbit coupling": {"100 T nm": 1.4, "1000 T nm": 39.0}}, "longitudinal_mean": {"r²SCAN": {"100 T nm": 0.57, "1000 T nm": 15.0}, "PBEsol": {"100 T nm": 0.62, "1000 T nm": 15.0}, "LAK": {"100 T nm": 0.52, "1000 T nm": 14.0}, "HSE06": {"100 T nm": 0.46, "1000 T nm": 13.0}, "r²SCAN with spin–orbit coupling": {"100 T nm": 0.43, "1000 T nm": 12.0}}, "in_r²SCAN_at_100_T_nm": {"field along x": {"current along x": 0.79, "current along y": 1.0, "current along z": 0.82}, "field along y": {"current along x": 1.0, "current along y": 0.59, "current along z": 0.48}, "field along z": {"current along x": 2.3, "current along y": 1.2, "current along z": 0.32}}}, "Fermi_surface": {"r²SCAN": {"rho_lambda_1e-16_ohm_m2": {"along a": 21.4, "along b": 15.4, "along c": 14.3, "mean": 16.5}, "mean_speed_1e5_m_s": 2.94, "ballistic_conductance_1e15_S_m2": {"(001)": 0.471, "(100)": 0.392, "(010)": 0.471, "(110)": 0.448, "(101)": 0.448, "(011)": 0.487, "(111)": 0.458}}, "PBEsol": {"rho_lambda_1e-16_ohm_m2": {"along a": 21.8, "along b": 15.5, "along c": 13.7, "mean": 16.4}, "mean_speed_1e5_m_s": 2.84, "ballistic_conductance_1e15_S_m2": {"(001)": 0.487, "(100)": 0.388, "(010)": 0.47, "(110)": 0.445, "(101)": 0.453, "(011)": 0.491, "(111)": 0.461}}, "LAK": {"rho_lambda_1e-16_ohm_m2": {"along a": 20.5, "along b": 15.5, "along c": 14.9, "mean": 16.6}, "mean_speed_1e5_m_s": 2.93, "ballistic_conductance_1e15_S_m2": {"(001)": 0.456, "(100)": 0.4, "(010)": 0.469, "(110)": 0.449, "(101)": 0.447, "(011)": 0.48, "(111)": 0.454}}, "HSE06": {"rho_lambda_1e-16_ohm_m2": {"along a": 21.6, "along b": 15.9, "along c": 14.6, "mean": 16.9}, "mean_speed_1e5_m_s": 3.48, "ballistic_conductance_1e15_S_m2": {"(001)": 0.46, "(100)": 0.387, "(010)": 0.457, "(110)": 0.437, "(101)": 0.441, "(011)": 0.474, "(111)": 0.446}}, "r²SCAN with spin–orbit coupling": {"rho_lambda_1e-16_ohm_m2": {"along a": 22.1, "along b": 16.3, "along c": 15.0, "mean": 17.3}, "mean_speed_1e5_m_s": 2.81, "ballistic_conductance_1e15_S_m2": {"(001)": 0.447, "(100)": 0.372, "(010)": 0.444, "(110)": 0.426, "(101)": 0.43, "(011)": 0.463, "(111)": 0.437}}}, "at_0_K": {"Hall_coefficient_1e-10_m3_C": {"r²SCAN": {"equal_mean_free_paths": {"field along a": -0.67, "field along b": 2.17, "field along c": 0.909, "mean": 0.803}, "equal_relaxation_times": {"field along a": 0.151, "field along b": 3.03, "field along c": 1.17, "mean": 1.45}}}, "largest_change_of_a_component_with_finer_meshes_and_sheets_in_r²SCAN": {"equal_mean_free_paths": {"1e-10_m3_C": 0.004, "percent_of_the_largest_component": 0.2}, "equal_relaxation_times": {"1e-10_m3_C": 0.008, "percent_of_the_largest_component": 0.3}}}, "copper_calculated_likewise": {"Hall_coefficient_at_295_K_1e-10_m3_C": {"with_the_phonons'_scattering": {"r²SCAN": -0.399, "PBEsol": -0.389, "RPBE": -0.477}, "equal_mean_free_paths": {"r²SCAN": -0.357, "PBEsol": -0.358, "LAK": -0.35, "HSE06": -0.375}, "equal_relaxation_times": {"r²SCAN": -0.452, "PBEsol": -0.453, "LAK": -0.444, "HSE06": -0.472}}, "transverse_magnetoresistance_at_100_T_nm_percent": {"r²SCAN": 0.027, "PBEsol": 0.027, "LAK": 0.027, "HSE06": 0.028}}, "structure_in_r²SCAN": {"conventional_cell": {"lengths_A": [6.4875, 3.8994, 7.4098], "angles_deg": [90.0, 90.0, 90.0]}, "primitive_vectors_A": [[6.4875, 0.0, 0.0], [0.0, 3.8994, 0.0], [0.0, 0.0, 7.4098]], "fractional_sites": [["Hf", 0.02, 0.25, 0.1848], ["Hf", 0.48, 0.75, 0.6848], ["Hf", 0.98, 0.75, 0.8152], ["Hf", 0.52, 0.25, 0.3152], ["Rh", 0.1493, 0.25, 0.5661], ["Rh", 0.3507, 0.75, 0.0661], ["Rh", 0.8507, 0.75, 0.4339], ["Rh", 0.6493, 0.25, 0.9339], ["Si", 0.274, 0.25, 0.8832], ["Si", 0.226, 0.75, 0.3832], ["Si", 0.726, 0.75, 0.1168], ["Si", 0.774, 0.25, 0.6168]]}, "notes_on_the_results": {"doubts": ["In HSE06 the program warned of a possible lower state, with a gap or unpaired spins, though true metals can get that warning too. None was searched for.", "For a field along at least one axis, the Hall coefficient's sign depends on the scattering.", "In r²SCAN its bands' parts of the mean Hall coefficient for equal paths nearly cancel, so unequal scattering could change even its sign."]}, "run_times": ["r²SCAN relaxation of the crystal, with a search for lower electronic states, in our DFT code (12 atoms): 182 s on 32 vCPUs (AMD EPYC).", "r²SCAN Fermi sheets at 295 K, with their orbits in a magnetic field, in our DFT code (12 atoms): 420 s on 16 vCPUs (Intel Xeon).", "r²SCAN Fermi sheets at 0 K, with their orbits in a magnetic field, in our DFT code, 2 runs (12 atoms): 49 to 66 s each on 16 vCPUs (AMD EPYC, Intel Xeon).", "PBEsol Fermi sheets at 295 K, with their orbits in a magnetic field, in our DFT code (12 atoms): 190 s on 16 vCPUs (Intel Xeon).", "LAK Fermi sheets at 295 K, with their orbits in a magnetic field, in our DFT code (12 atoms): 290 s on 16 vCPUs (AMD EPYC).", "HSE06 Fermi sheets at 295 K, with their orbits in a magnetic field, in our DFT code (12 atoms): 221 s on 16 vCPUs (AMD EPYC).", "r²SCAN with spin–orbit coupling Fermi sheets at 295 K, with their orbits in a magnetic field, in our DFT code (12 atoms): 383 s on 16 vCPUs (Intel Xeon)."]}